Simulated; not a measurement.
{"formula": "SnGe3O8", "space_group": "Immm", "property": "core-level shift in X-ray photoemission", "of": {"line": "O 1s", "reference": "IrO₂, in space group 136"}, "method": {"name": "r²SCAN without spin–orbit coupling, with a core electron taken out of one atom in a supercell of 48 atoms, and the valence electrons relaxed (ΔSCF). Our own script subtracts the reference crystal's result", "program": "VASP 6.6.1, with our DFT code and pydefect 0.10.1 for a charged supercell's images", "known_error": "In our tests on 16 lines of oxides with a gap, 11 shifts were 0.4 to 1.5 eV above the measured ones, by 1.1 on average, and the others, which were Ti's and those of the narrow-gap Bi₂O₂Se, were up to 0.8 below them."}, "notes": ["The hole leaves the supercell charged. The screening part includes a correction of +0.65 eV for its periodic images, with the electrons' permittivity of 4.0 to 4.3 that our DFT code gives in r²SCAN.", "Counted from the valence band's top, as the known error's measurements of such crystals are too, a shift tells as much of that top as of the atom's charge. Counted from the Fermi level, as most spectra are, the line would lie higher by up to that top's real distance from the conduction band. The top is r²SCAN's, whose error differs between kinds of state, so a small shift between two crystals with unlike tops may be the functional's.", "The sites of O are numbered as the structure lists them, and a value without a site is the mean over its atoms.", "A positive shift is a higher binding energy than the reference's. The initial-state part is from the level's depth in the ground state, and the screening part is positive where the hole is screened less well than in the reference. Satellites, vibrations and surfaces are left out.", "The level's depth is from the crystal's own cell, and the screening part from two runs of the supercell with the same settings, with the hole and without. There the hole's atom is a species of its own, and the others may have softer PAW files.", "The reference was calculated at its measured structure.", "The remaining notes are on the crystal's structure and ground state.", "The gap of an oxide of Zn, Cd, In or tetravalent Sn in r²SCAN is often half the real one."], "structure": {"cell": {"a": 5.914, "b": 6.322, "c": 6.424}, "sites": [["Sn", "2a", 0, 0, 0], ["Ge", "2b", 0, 0.5, 0.5], ["Ge", "4f", 0.2527, 0.5, 0], ["O", "4i", 0, 0, 0.3144], ["O", "4j", 0.5, 0, 0.3107], ["O", "8n", 0.2667, 0.1998, 0]], "relaxed_in": "r²SCAN", "starting_structure": "an ordered model of a disordered alloy, made by putting other elements into a structure from the Materials Project or the Crystallography Open Database and relaxing it with the learned potential PET-OMat"}, "values": {"binding_energy_from_the_valence_band_top_eV": 529.13, "binding_energy_shift_eV": -0.87, "initial_state_part_eV": -2.71, "screening_part_eV": 1.84, "binding_energy_from_the_valence_band_top_by_site_eV": {"O1": 529.01, "O2": 529.1, "O3": 529.22}, "binding_energy_shift_by_site_eV": {"O1": -0.99, "O2": -0.9, "O3": -0.78}, "initial_state_part_by_site_eV": {"O1": -2.9, "O2": -2.61, "O3": -2.67}, "screening_part_by_site_eV": {"O1": 1.91, "O2": 1.7, "O3": 1.88}, "counted_from": "the valence band's top", "reference_counted_from": "the Fermi level"}, "ground_state": {"method": "r²SCAN", "program": "our DFT code", "energy_above_hull_meV_per_atom": 42, "magnetic_order": "none"}, "run_times": {"this_property": ["Our DFT code, r²SCAN DFPT permittivity and Born charges with their ground state (12 atoms, 192 k-points, further k-points of its own for the field's response): 22 s on 16 vCPUs (AMD EPYC).", "pydefect, image-charge correction: 1 s on 4 vCPUs (Intel Xeon).", "Its runs, timed or not, include those on its reference."]}}